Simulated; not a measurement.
{"material": "amorphous Si₅₉C₃₃H₈ at 2.323 g/cm³", "family": "covalent amorphous films", "design": {"base": "Si", "second": "C", "second_percent": 33, "third": "H", "third_percent": 8, "fourth": null, "fourth_percent": 0, "packing": 95}, "nominal_atomic_percent": {"C": 33.0, "H": 8.0, "Si": 59.0}, "method": "One cell of this glass, which learned potentials quenched from the melt and DFT then relaxed. One cell's values scatter about the glass's. Springs hindered gas molecules from forming while it was hot, and where there is Si they also hinder any O from bonding to C or H. The density is an input. So fast a quench leaves far more dangling bonds than a real film has, and the composition may really crystallise or unmix. VASP then calculated the cells in r²SCAN+rVV10 at one k-point, without spin. A cell counts as relaxed if no force is over 0.15 eV/Å. A learned potential proposes how the ions follow a strain or a field, and directions in which it slides are pinned. That can leave one cell's modulus a fifth too high. The moduli are Voigt's averages, an upper bound. Neighbours are counted within 0.4 Å of the sum of their covalent radii but not across four-membered rings, and their means are over the atoms other than hydrogen. The mean bond length averages each kind of bond's median, and leaves out bonds to hydrogen. The formation energy is from the elements' crystals and molecules, whose runs had their own cutoff and k-meshes, with no correction. The electrons' responses are plain r²SCAN's. The spectrum is of independent electrons on a finer mesh, with the empty bands raised by HSE06's shift. The index is at 633 nm, from ε∞ in a finite field, with that spectrum's dispersion. A defect's absorption can pull a cell's index below √ε∞.", "check_against_measurements": {"summary": "Against measurements on deposited films, at their measured densities, this method's mean error, and its root-mean-square error in a change, were: Young's modulus 15% high and 31% (9 cases, and 4 with no value); index 31% high and 76% (10 cases, and 7 with no value); dielectric constant κ 4% low and 23% (13 cases, and 1 with no value). Over amorphous materials of all sorts, they were 1% high and 2% for 50 bond lengths, and 1% high and 13% for 53 coordination numbers. The index did no better than predicting no change. No formation energy or thermal conductivity was compared.", "properties": {"Young's modulus": {"bar": "missed, with an error in a change of 31%, against a bar of 22% and 143% for predicting no change", "least_change_taken_as_resolved": "37%"}, "dielectric constant κ": {"bar": "missed, with an error in a change of 23%, against a bar of 15% and 40% for predicting no change", "least_change_taken_as_resolved": "27%"}, "mean bond length": {"bar": "missed, with an error in a change of 2.7% among films, against a bar of 2% and 22% for predicting no change", "least_change_taken_as_resolved": "4%"}, "mean coordination number": {"bar": "missed, with an error in a change of 13% (15% among films), against a bar of 10% and 69% for predicting no change", "least_change_taken_as_resolved": "17%"}}, "failed": {"refractive index": "an error in a change of 76%, against a bar of 3.5% and 18% for predicting no change"}}, "atoms_in_the_cell": {"C": 35, "H": 8, "Si": 62}, "density_g_per_cm3": 2.323, "youngs_modulus_gpa": 149.333, "mean_coordination": 3.918, "mean_bond_length_angstrom": 2.045, "formation_energy_ev_per_atom": 0.237, "pressure_gpa": -5.334, "static_dielectric_constant": 13.329, "refractive_index": 3.053, "bulk_modulus_gpa": 77.901, "shear_modulus_gpa": 63.249, "electronic_dielectric_constant": 9.605, "hse06_gap_between_levels_at_gamma_ev": 0.749, "failures": [], "structure_from_the_learned_potential": {"cubic_cell_side_angstrom": 11.575, "positions_angstrom": {"C": [[6.557, 5.199, 9.249], [11.518, 1.866, 10.351], [10.568, 2.35, 3.504], [5.483, 0.951, 8.447], [1.552, 4.311, 11.487], [3.097, 9.005, 10.439], [2.894, 0.717, 10.69], [7.761, 1.563, 2.067], [4.795, 8.084, 1.825], [5.185, 7.647, 8.851], [3.944, 11.024, 1.19], [3.956, 3.28, 9.569], [1.759, 3.437, 4.626], [4.292, 2.781, 1.13], [0.058, 5.255, 2.654], [1.313, 1.633, 1.686], [1.389, 0.861, 5.111], [9.99, 8.114, 0.697], [8.087, 11.116, 8.972], [6.036, 1.113, 11.067], [10.159, 3.211, 0.952], [8.436, 7.919, 9.629], [7.139, 4.006, 0.464], [8.458, 2.612, 9.678], [8.529, 4.917, 3.309], [5.688, 5.058, 2.83], [1.515, 7.389, 0.749], [2.861, 5.391, 2.544], [9.303, 5.247, 10.366], [7.22, 6.684, 0.546], [6.141, 9.527, 10.992], [0.986, 10.165, 0.732], [0.075, 8.876, 9.727], [4.347, 5.721, 0.116], [2.328, 6.557, 9.48]], "H": [[9.409, 9.035, 0.469], [1.122, 10.143, 6.616], [10.193, 8.377, 7.437], [7.571, 0.489, 2.031], [2.07, 8.781, 7.807], [7.336, 6.973, 7.217], [6.557, 10.866, 1.589], [0.004, 11.235, 2.993]], "Si": [[4.755, 9.183, 9.662], [7.371, 1.919, 3.894], [3.893, 9.569, 2.437], [9.888, 8.272, 2.651], [5.68, 11.074, 0.415], [3.044, 7.196, 11.162], [5.368, 3.722, 6.168], [4.496, 1.501, 9.927], [2.254, 3.071, 8.493], [4.407, 10.419, 4.617], [10.642, 5.653, 9.085], [0.143, 0.097, 1.562], [8.819, 6.91, 11.173], [6.349, 0.08, 4.969], [0.355, 2.812, 0.311], [3.625, 3.031, 4.665], [1.543, 5.06, 3.836], [9.526, 1.886, 5.002], [10.179, 2.037, 9.081], [7.567, 9.536, 9.769], [3.512, 4.016, 11.352], [3.299, 0.752, 5.166], [9.758, 11.486, 8.245], [4.438, 6.287, 2.043], [1.812, 8.341, 9.194], [0.082, 10.707, 9.246], [4.173, 3.917, 2.627], [6.16, 8.176, 0.723], [0.497, 10.782, 5.42], [9.097, 6.173, 4.688], [9.717, 1.637, 1.882], [7.158, 1.118, 9.522], [0.236, 8.929, 3.787], [5.002, 4.429, 8.444], [1.234, 2.567, 6.208], [1.362, 5.61, 1.339], [3.94, 6.437, 8.6], [9.86, 11.303, 5.891], [5.265, 1.416, 6.651], [10.225, 7.934, 8.858], [7.158, 10.126, 7.522], [10.185, 4.065, 2.664], [11.341, 6.6, 4.065], [9.492, 5.013, 7.018], [0.884, 2.024, 3.602], [1.268, 4.971, 9.653], [6.338, 2.376, 0.84], [1.708, 8.878, 2.019], [0.148, 8.588, 0.03], [1.436, 1.129, 9.612], [6.776, 4.209, 4.152], [6.892, 7.0, 8.63], [8.029, 9.983, 5.359], [8.858, 3.68, 11.274], [2.682, 10.534, 11.431], [5.033, 10.759, 7.951], [7.278, 5.268, 1.877], [8.201, 4.393, 8.961], [7.865, 8.075, 3.911], [6.175, 5.4, 11.1], [10.541, 2.969, 6.861], [3.121, 1.25, 1.007]]}}, "structure_relaxed_by_dft": {"cubic_cell_side_angstrom": 11.575, "positions_angstrom": {"C": [[6.561, 5.21, 9.229], [11.493, 1.66, 10.389], [10.571, 2.338, 3.504], [5.481, 0.944, 8.427], [1.535, 4.274, 11.463], [3.103, 9.009, 10.433], [2.919, 0.713, 10.698], [7.76, 1.543, 2.065], [4.778, 8.078, 1.794], [5.18, 7.638, 8.825], [3.946, 11.026, 1.212], [3.953, 3.281, 9.556], [1.764, 3.454, 4.613], [4.305, 2.768, 1.114], [0.041, 5.262, 2.648], [1.323, 1.623, 1.695], [1.4, 0.876, 5.134], [9.988, 8.095, 0.736], [8.104, 11.13, 8.944], [6.041, 1.112, 11.056], [10.163, 3.182, 0.941], [8.447, 7.914, 9.641], [7.153, 4.007, 0.461], [8.452, 2.622, 9.658], [8.525, 4.899, 3.316], [5.685, 5.055, 2.822], [1.505, 7.378, 0.744], [2.857, 5.379, 2.515], [9.317, 5.253, 10.369], [7.207, 6.698, 0.53], [6.116, 9.531, 10.959], [1.002, 10.163, 0.752], [0.047, 8.94, 9.768], [4.347, 5.719, 0.103], [2.295, 6.577, 9.476]], "H": [[9.397, 9.011, 0.478], [1.161, 10.103, 6.594], [10.177, 8.441, 7.451], [7.556, 0.468, 2.043], [2.025, 8.817, 7.807], [7.397, 6.998, 7.21], [6.574, 10.853, 1.574], [0.028, 11.235, 3.039]], "Si": [[4.75, 9.196, 9.604], [7.366, 1.91, 3.897], [3.912, 9.564, 2.465], [9.832, 8.304, 2.678], [5.68, 11.075, 0.404], [3.046, 7.208, 11.17], [5.355, 3.748, 6.152], [4.504, 1.492, 9.917], [2.26, 3.078, 8.45], [4.424, 10.423, 4.681], [10.642, 5.677, 9.076], [0.149, 0.074, 1.595], [8.821, 6.905, 11.183], [6.381, 0.078, 4.989], [0.356, 2.746, 0.312], [3.628, 3.042, 4.623], [1.538, 5.07, 3.806], [9.546, 1.884, 5.023], [10.178, 2.039, 9.066], [7.573, 9.536, 9.755], [3.513, 4.008, 11.336], [3.322, 0.791, 5.225], [9.773, 11.518, 8.216], [4.437, 6.279, 2.024], [1.782, 8.38, 9.203], [0.03, 10.849, 9.404], [4.171, 3.907, 2.592], [6.134, 8.181, 0.684], [0.513, 10.78, 5.439], [9.103, 6.156, 4.714], [9.72, 1.617, 1.883], [7.153, 1.108, 9.5], [0.198, 8.957, 3.762], [5.004, 4.437, 8.436], [1.215, 2.596, 6.201], [1.351, 5.593, 1.317], [3.935, 6.428, 8.65], [9.876, 11.291, 5.887], [5.254, 1.444, 6.639], [10.219, 7.979, 8.872], [7.159, 10.072, 7.553], [10.184, 4.047, 2.662], [11.349, 6.61, 4.091], [9.488, 5.048, 7.017], [0.89, 2.015, 3.595], [1.258, 4.971, 9.643], [6.349, 2.373, 0.835], [1.717, 8.854, 2.031], [0.141, 8.588, 0.05], [1.49, 1.133, 9.578], [6.766, 4.191, 4.132], [6.903, 7.019, 8.613], [8.053, 9.956, 5.417], [8.87, 3.679, 11.268], [2.696, 10.532, 11.441], [5.036, 10.736, 7.868], [7.278, 5.277, 1.867], [8.201, 4.402, 8.964], [7.812, 8.045, 3.969], [6.184, 5.401, 11.089], [10.541, 3.006, 6.874], [3.129, 1.242, 1.012]]}}, "run_times": ["melt and quenches on learned NEPs in LAMMPS, and an anneal on PET-MAD-S 1.6, 6 runs (103 to 108 atoms): 4,305 to 4,948 s each on 4 vCPUs (AMD EPYC).", "r²SCAN+rVV10 relaxation in VASP, 6 runs (103 to 108 atoms): 347 to 825 s each on 16 vCPUs (AMD EPYC, Intel Xeon).", "r²SCAN response to a field in VASP, 3 runs (103 to 105 atoms): 1,563 to 2,139 s each on 16 vCPUs (AMD EPYC).", "r²SCAN+rVV10 force constants in VASP, 3 runs (103 to 105 atoms): 415 to 915 s each on 16 vCPUs (AMD EPYC, Intel Xeon).", "r²SCAN+rVV10 elastic constants in VASP, 6 runs (103 to 108 atoms): 831 to 1,764 s each on 16 vCPUs (AMD EPYC, Intel Xeon).", "HSE06 levels in VASP, 4 runs (103 to 108 atoms): 100 to 107 s each on 16 vCPUs (AMD EPYC).", "r²SCAN optical spectrum in VASP, 4 runs (103 to 108 atoms): 448 to 660 s each on 16 vCPUs (AMD EPYC).", "r²SCAN response to a field in VASP, with no result: 8,386 s on 16 vCPUs (AMD EPYC)."]}